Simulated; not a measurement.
{"formula": "Sr2YNi2AlO7", "space_group": "Ima2", "property": "altermagnetism and spin splitting", "method": {"name": "r²SCAN+U (U = 2.4 eV on Ni)", "program": "dft", "known_error": "Its classing of a given order agreed with a second analysis for all 137 antiferromagnets in our tests, so it is as sure as the calculated order and structure."}, "notes": ["The remaining notes are on the crystal's structure and ground state.", "In our tests on oxides of divalent Mn or Ni, the gap in r²SCAN with a U was mostly too narrow, by up to 1.8 eV.", "r²SCAN+U can choose the wrong magnetic order, or give one to a crystal that really has none."], "values": {"is_altermagnet": false, "largest_spin_moment_within_a_sphere_μB": 1.61, "best_other_order_less_best_altermagnet_meV_per_magnetic_atom": -1.0}, "structure": {"cell": {"a": 21.712, "b": 5.614, "c": 5.481}, "sites": [["Sr", "8c", 0.1515, 0.0161, 0], ["Y", "4a", 0, 0, -0.005], ["Ni", "8c", 0.0836, 0.4993, 0.0022], ["Al", "4b", 0.25, 0.5757, 0.9719], ["O", "4b", 0.25, 0.6656, 0.6601], ["O", "8c", 0.0636, 0.2316, 0.2348], ["O", "8c", 0.0703, 0.7309, 0.2721], ["O", "8c", 0.1785, 0.0578, 0.5218]], "relaxed_in": "r²SCAN+U (U = 2.4 eV on Ni)", "starting_structure": "a calculated one from the Materials Project"}, "ground_state": {"method": "r²SCAN+U", "program": "dft", "energy_above_hull_meV_per_atom": 54, "magnetic_order": "antiferromagnetic"}, "notes_on_the_results": {"notes": ["In the calculated order, spins are opposed in all of the Ni–Ni pairs at 3.63 Å and in all at 3.92 Å. The real crystal's pattern can be another.", "It isn't an altermagnet, since a translation takes one spin's atoms to the other's, which makes the two spins' bands the same at every k-point. Of the orders that were searched, the best altermagnet lies 1 meV per Ni higher. That compares the best order of each sort on the structure and k-points of the search's rougher runs, and so leaves out what each gains by relaxing. The two oppose about the same shares of the near pairs of spins, so a list of orders by those shares may show them as one."]}}